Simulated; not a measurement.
{"title": "A matched pair for the selective deposition of Mo: MoCl₅, with SiMe₂(NMe₂)₂ as the inhibitor, on Mo(110) and on AlN", "precursor": "MoCl₅ [molybdenum pentachloride]", "inhibitor": "SiMe₂(NMe₂)₂ [bis(dimethylamino)dimethylsilane]", "co-reactant": "H₂ [hydrogen]", "series": ["Selective deposition: MoCl₅ [molybdenum pentachloride], after each inhibitor, on two surfaces. The first is bare Mo(110), and the second is AlN(0001), with NH₂ on three in four of the top Al atoms and NH₃ on the rest", "Selective deposition: MoCl₅ [molybdenum pentachloride], after SiMe₂(NMe₂)₂ [bis(dimethylamino)dimethylsilane], on two surfaces. The first is bare Mo(110), and the second is each member in turn"], "method": "Plane-wave PAW DFT, on periodic slabs. Learned potentials quenched any glass and proposed the poses and paths, and r²SCAN+rVV10 refined the lowest, so it gives the structures, bond lengths and charges. The other functionals' energies are single points on those structures, with hybrids only where the slab has a gap. A lower pose or path may exist, and only a few sorts of first reaction were searched. On a layer those were up to three sorts at what is left of the surface, and one attack on the inhibitor.", "known_errors": "Such calculations failed our test of whether they predict a measured selectivity. A kinetic rule, which we fixed beforehand, turned their energies into a call of growth on one surface, on the other, or with no selectivity. It was right for 22 of 50 published cases (44%), where always saying “no selectivity” is right for 25. Of the 25 selective cases it got 6 and had 3 backwards, and it called 9 of the other 25 selective. Where all the functionals agreed it was right for 19 of 38. On 24 further cases it got 11, as does that same guess. This tests the slabs, the energies and that rule together, and says nothing of any one energy's accuracy. The simpler comparisons of rates that are given here weren't tested themselves, and neither they nor the methods' agreement should be read as a forecast of whether or where a film grows. Each surface is one small, ideal patch, which is taken to stay as it is. A rate is that of the most reactive site that was found, however scarce, so a face with few such sites can seem as reactive as one with many. Steps, grain boundaries, dirt, later reactions, the precursor's decomposition in the gas and the growth of nuclei are left out, so a ratio of first steps' rates isn't a film's selectivity. This method's transition states missed our check against measurements: r²SCAN+rVV10 put 18 of 19, mostly of small molecules on silicon and metals, lower against the gas than experiments do, and was off by 0.38 eV on average (76% of their mean size, or 3.7 decades in a rate at 250 °C), and rev-vdW-DF2 by 0.30 eV (59%). A second check judged r²SCAN+rVV10's mean errors by pass marks that we fixed beforehand. Its measurements are mostly of small molecules, and its desorptions mostly of weakly bound ones, near 200 K. The 55 free-energy barriers to desorption from metals were 22% off, mostly too high, which passes, but is no better than guessing one value for all (rev-vdW-DF2 was 30% off, mostly too low, and misses). Without Au and Ag r²SCAN+rVV10's error is 32%, which would miss. The 31 on bare oxides and graphite were 18% off, which passes (rev-vdW-DF2 was 29% off, and misses). The 20 prefactors of desorption were 1.5 decades off, mostly too high, which only just passes, but is no better than guessing one value for all. The 16 free-energy barriers to a first reaction on metals were 26% off, mostly too low, which misses (rev-vdW-DF2 was 26% off, mostly too low, and misses). The 14 free-energy barriers to a layer's decomposition on metals were 51% off, mostly too high, which misses, and is no better than guessing one value for all (rev-vdW-DF2 was 50% off, and misses). The worst was four times too high, in a perfect layer that left its fragments no free site, and 3 more layers gave no value. The 10 chances that a precursor reacts at a collision were 4.2 decades off, too high in 8, which misses, and is no better than guessing one value for all (rev-vdW-DF2 was 4.0 decades off, too high in 8, and misses). About half of those references are our estimates from the dose that saturates a face, whereas the calculation is for its best site. The 12 chances that H₂ or CH₄ reacts at a collision with a metal were 1.6 decades off, too high in 12, which passes (rev-vdW-DF2 was 1.0 decades off, too high in 10, and passes). The 43 full layers' densities were 27% off, which misses. On metals the outcome was right for 42 of 43 molecules that react on heating, and 18 of 27 that leave whole, which misses. Another 5 of its slowest cases hadn't ended. No rate was checked for a precursor of Mo, Ru or Hf, on a native oxide, or for any precursor on a layer.", "definitions": "Energies are electronic ones, in eV, with no zero-point term. A binding energy, a top and a reaction energy count from the surface and the molecule apart, and are negative where they lie lower. A reaction's top is its highest saddle, or what stands in for one, and its products may lie higher still. Its barrier is that top above the whole molecule's bound state, as it's given. No barrier was searched between that state and the gas or a path's start, so the desorption barrier is taken as the binding's size. A reaction's values are those of the site where its path was followed, and its product may lie lower at another. A table of the fastest reaction's rates takes each method's own fastest at each temperature. Where an earlier saddle is given, though, it does lie between the gas and the bound state, and the top is the highest after it. But on a layer each reaction's way in from the gas was followed too, and gives the top where it's the harder step. A layer's loss counts from the intact layer, with any co-reactant apart. It's that of one of the better-held molecules, so a weaker one may go sooner, and the last ones later. A method that has no value for it is given r²SCAN+rVV10's in the fates. Those and the uptakes are a freshly dosed layer's, before any co-reactant. A star marks what is bound to the surface, and ·H a molecule or ligand that has taken up a hydrogen.", "rates": {"about": "Rates are by transition-state theory, from each named method's energies on r²SCAN+rVV10's structures, with a value for each temperature. The spread is the range of the methods' logarithms. rev-vdW-DF2 and optB88-vdW are close kin, so their agreement shows little. Gases are ideal, with their translation, rigid rotation, symmetry number and spin. Calculated vibrations are r²SCAN+rVV10's harmonic ones, of the whole molecule and of the surface's light atoms that it engages. A small imaginary one counts as real, and any under 50 cm⁻¹ is raised to that. Vibrations from the clean face are r²SCAN+rVV10's harmonic ones for the same sort of state without the inhibitor, so they leave out any entropy that crowding takes. Estimated vibrations come from a rule of ours, which turns a gas's rigid motions into soft vibrations and is fitted to calculated ones, so their prefactors are only typical ones. On 919 calculated states, most of them outside that fit, it misses the free energy's thermal part by 12% on average (about 13-fold in a rate at 280 °C), and by far more with bulky ligands, so it's shifted to match a like calculated state where there is one. Every site is taken to cover 0.2 nm², to match the calculated one, to ignore its neighbours and to trap each molecule that strikes it while it's empty. Desorption follows from that by detailed balance. Where an earlier saddle lies between the gas and the bound molecule, desorption has to cross that too. “At once” marks a constant over kT/h, about 10¹³ s⁻¹, where this theory fails and no spread is given. A reaction's rate is how fast an unreacted site is converted for good, if that were its only reaction. A product can fall back until its by-product leaves, or until a further step uses it up, which is assumed to take a second. Only the time that a site spends unreacted is counted, so a rate can exceed that step's. A reaction with no barrier, whose product lies below the bound molecule, is taken straight from the gas, with no wait as that molecule, so its rate is an upper limit. A layer's group that leaves as a molecule counts as lost only once it's in the gas. An H atom that splits off an arriving molecule on a metal is assumed not to return. The rate includes the wait for a molecule, so it can't exceed the collisions, and methods that all reach that limit may still differ on the barrier. Tunnelling, other conformers and a weakly bound molecule's free gliding are left out, so the spread isn't the whole error. These are single steps on an ideal face, and not rates of growth.", "celsius": [250, 400, 550], "pressures_Pa": {"precursor": 10, "inhibitor": 100, "co-reactant": 100}}, "surfaces": {"Mo(110)": {"is": "bare Mo(110)", "work_function_eV": {"r²SCAN+rVV10": 4.74}}, "AlN": {"is": "AlN(0001), with NH₂ on three in four of the top Al atoms and NH₃ on the rest", "note": "The slab is undoped, so the field of the crystal's spontaneous polarisation isn't screened by carriers. Its lowest empty level lies at its back, which narrows its gap and can take an adsorbate's electron.", "slab's_band_edges_from_the_vacuum_eV": {"r²SCAN+rVV10": {"highest_filled": -5.23, "lowest_empty": -2.35}, "HSE06-D3(BJ)": {"highest_filled": -5.87, "lowest_empty": -2.41}}}}, "precursor_on_the_clean_surfaces": {"Mo(110)": {"cell": "1.12 nm², 64 atoms before the gas, 3×3 k-points and 510 eV", "doubts": ["Some of these results are doubtful; see the notes after them."], "whole_molecule": {"held_by": "4 bonds between its Mo and the face's Mo and 8 bonds between its Cl and the face's Mo", "shortest_distances_Å": {"its Mo to the face's Mo": 2.58, "its Cl to the face's Mo": 2.41}, "its_most_stretched_bond": "Mo–Cl, by 16%", "bader_charge_of_the_bound_molecule_e": -1.8, "binding_energy_eV": {"r²SCAN+rVV10": -6.78, "rev-vdW-DF2": -6.31, "optB88-vdW": -6.23, "spread": "0.55 eV (8%)"}, "vibrations": "calculated", "desorption": {"log10_prefactor_per_second_at_400_C": 17.4, "log10_rate_constant_per_second": {"r²SCAN+rVV10": [-46.6, -32.3, -23.3], "rev-vdW-DF2": [-42.0, -28.8, -20.4], "optB88-vdW": [-41.3, -28.2, -19.9], "spread": [5.3, 4.1, 3.4]}}}, "fastest_reaction_by_r²SCAN+rVV10_at_400_C": {"equation": "MoCl₅ → MoCl₄* + Cl*", "doubts": ["Some of these results are doubtful; see the notes after them."], "sort": "scission of its Mo–Cl bond", "bader_charge_of_the_gas's_atoms_at_its_end_e": -2.19, "reaction_energy_eV": {"r²SCAN+rVV10": -7.56, "rev-vdW-DF2": -6.98, "optB88-vdW": -6.85, "spread": "0.71 eV (9%)"}, "vibrations": "calculated", "notes_on_the_results": {"doubts": ["No barrier was found on the path to its product, so its rate is an upper limit."]}}, "notes_on_the_results": {"doubts": ["The search for poses also met a reacted state (MoCl₅ → MoCl₃* + Cl* + Cl*) at about -7.7 eV in r²SCAN+rVV10, below the bound molecule and every product on the surface that is given. No path to it is given, so the molecule may be held more firmly than these values and rates suggest."]}}, "AlN": {"cell": "1.00 nm², 144 atoms before the gas, 1×1 k-points and 510 eV", "doubts": ["Some of these results are doubtful; see the notes after them."], "whole_molecule": {"held_by": "1 bond between its Mo and the face's N and 9 hydrogen bonds between its Cl and the face's H", "shortest_distances_Å": {"its Mo to the face's N": 1.83, "its Cl to the face's H": 1.93}, "its_most_stretched_bond": "Mo–Cl, by 9%", "bader_charge_of_the_bound_molecule_e": -0.87, "binding_energy_eV": {"r²SCAN+rVV10": -1.38, "rev-vdW-DF2": -1.12, "optB88-vdW": -1.27, "HSE06-D3(BJ)": -1.76, "spread": "0.64 eV (46%)"}, "vibrations": "calculated"}, "fastest_reaction_by_r²SCAN+rVV10_at_400_C": {"equation": "N–H* + MoCl₅ → N–MoCl₄* + HCl", "doubts": ["Some of these results are doubtful; see the notes after them."], "sort": "exchange of its Cl with the face's N–H", "lengths_at_its_top_Å": {"N–H, parting": 1.05, "Mo–Cl, parting": 2.37, "Mo–N, forming": 1.94}, "top_eV": {"r²SCAN+rVV10": -0.69, "optB88-vdW": -0.65, "HSE06-D3(BJ)": -0.9}, "reaction_energy_with_the_by_product_in_the_gas_eV": {"r²SCAN+rVV10": -1.78, "rev-vdW-DF2": -1.54, "optB88-vdW": -1.69, "HSE06-D3(BJ)": -2.24, "spread": "0.70 eV (39%)"}, "desorption_barrier_of_the_by_product_eV": {"r²SCAN+rVV10": 0.43, "rev-vdW-DF2": 0.4, "optB88-vdW": 0.47, "HSE06-D3(BJ)": 0.43, "spread": "0.07 eV (16%)"}, "vibrations": "calculated", "log10_prefactor_per_second_at_400_C": 13.7, "notes_on_the_results": {"doubts": ["Its path starts from a form in which a proton has moved. The one way there that DFT traced has a saddle above the rest of its path, at about -0.19 eV in r²SCAN+rVV10. The bound molecule lies behind that too, so it counts in the rate from the gas, but not in the barrier from there. Another way might be lower."]}}, "other_reactions": [{"equation": "MoCl₅ → MoCl₄(NH)* + Cl*, with what it took from the face in brackets", "doubts": ["Some of these results are doubtful; see the notes after them."], "r²SCAN+rVV10": {"top_eV": 0.22, "reaction_energy_eV": -2.83}, "notes_on_the_results": {"doubts": ["Its reaction energy is that of a lower form of the product, to which no way was calculated."]}}], "notes_on_the_results": {"doubts": ["2 of the face's protons moved to, or well towards, another atom under the bound molecule. The binding includes that, and no barrier to it was searched for."]}}}, "inhibitor_on_the_clean_surfaces": {"Mo(110)": {"cell": "1.12 nm², 64 atoms before the gas, 3×3 k-points and 510 eV", "doubts": ["Some of these results are doubtful; see the notes after them."], "whole_molecule": {"held_by": "2 bonds between its N and the face's Mo, 2 bonds between its Si and the face's Mo and 2 bonds between its C and the face's Mo", "shortest_distances_Å": {"its N to the face's Mo": 2.25, "its Si to the face's Mo": 2.76, "its C to the face's Mo": 2.63}, "its_most_stretched_bond": "Si–N, by 16%", "bader_charge_of_the_bound_molecule_e": -0.75, "binding_energy_eV": {"r²SCAN+rVV10": -1.84, "rev-vdW-DF2": -1.55, "optB88-vdW": -1.46, "spread": "0.38 eV (21%)"}, "vibrations": "calculated", "desorption": {"log10_prefactor_per_second_at_400_C": 21.1, "log10_rate_constant_per_second": {"r²SCAN+rVV10": [3.5, 7.4, 9.9], "rev-vdW-DF2": [6.2, 9.6, 11.7], "optB88-vdW": [7.1, 10.3, 12.2], "spread": [2.9, 2.3]}}}, "fastest_reaction_by_r²SCAN+rVV10_at_400_C": {"equation": "SiMe₂(NMe₂)₂ → C₆H₁₇N₂Si* + H*, by C–H scission", "doubts": ["Some of these results are doubtful; see the notes after them."], "sort": "scission of one of its C–H bonds", "lengths_at_its_top_Å": {"C–H, parting": 1.44}, "bader_charge_of_the_gas's_atoms_at_its_end_e": -1.15, "barrier_eV": {"r²SCAN+rVV10": 0.31, "rev-vdW-DF2": 0.27, "optB88-vdW": 0.23, "spread": "0.08 eV (26%)"}, "top_eV": {"r²SCAN+rVV10": -1.53, "rev-vdW-DF2": -1.28, "optB88-vdW": -1.23, "spread": "0.30 eV (20%)"}, "reaction_energy_eV": {"r²SCAN+rVV10": -2.79, "rev-vdW-DF2": -2.43, "optB88-vdW": -2.37, "spread": "0.42 eV (15%)"}, "vibrations": "calculated and estimated", "log10_prefactor_per_second_at_400_C": 13.3, "notes_on_the_results": {"doubts": ["Its reaction energy is that of a lower form of the product, to which no way was calculated."]}}, "log10_rate_of_the_fastest_reaction_per_site_per_second": {"r²SCAN+rVV10": [5.3, 5.2, 5.2], "rev-vdW-DF2": [5.3, 5.2, 5.0], "optB88-vdW": [5.3, 5.2, 4.8], "spread": [0.0, 0.0, 0.4]}, "other_reactions": [{"equation": "SiMe₂(NMe₂)₂ → SiMe₂(NMe₂)* + NMe₂*", "doubts": ["Some of these results are doubtful; see the notes after them."], "r²SCAN+rVV10": {"top_eV": -1.74, "reaction_energy_eV": -2.49}, "notes_on_the_results": {"doubts": ["At 400 °C its product mostly falls back.", "On its path the molecule comes near its periodic image, so the values include that contact."]}}], "notes_on_the_results": {"doubts": ["The bound molecule comes within 3.0 Å of its periodic image, so its energy includes that contact."]}}, "AlN": {"cell": "1.00 nm², 144 atoms before the gas, 1×1 k-points and 510 eV", "whole_molecule": {"held_by": "no bond or hydrogen bond, going by distances", "shortest_distances_Å": {"its H to the face's H": 2.11}, "bader_charge_of_the_bound_molecule_e": 0.0, "binding_energy_eV": {"r²SCAN+rVV10": -0.61, "rev-vdW-DF2": -0.52, "optB88-vdW": -0.76, "HSE06-D3(BJ)": -0.6, "ωB97M-V": -0.68, "spread": "0.24 eV (39%)"}, "vibrations": "calculated", "desorption": {"log10_rate_constant_per_second": {"r²SCAN+rVV10": [12.9, "at once", "at once"], "rev-vdW-DF2": ["at once", "at once", "at once"], "optB88-vdW": [11.4, 12.8, "at once"], "HSE06-D3(BJ)": [13.0, "at once", "at once"], "ωB97M-V": [12.2, "at once", "at once"]}}}, "fastest_reaction_by_r²SCAN+rVV10_at_400_C": {"equation": "N–H* + SiMe₂(NMe₂)₂ → N–SiMe₂(NMe₂)* + HNMe₂", "sort": "exchange of its NMe₂ with the face's N–H", "lengths_at_its_top_Å": {"N–H, parting": 1.69, "H–N, forming": 1.07, "Si–N, forming": 2.26}, "barrier_eV": {"r²SCAN+rVV10": 2.49, "rev-vdW-DF2": 2.46, "optB88-vdW": 2.49, "HSE06-D3(BJ)": 2.58, "ωB97M-V": 2.54, "spread": "0.12 eV (5%)"}, "top_eV": {"r²SCAN+rVV10": 1.88, "rev-vdW-DF2": 1.95, "optB88-vdW": 1.73, "HSE06-D3(BJ)": 1.98, "ωB97M-V": 1.86, "spread": "0.25 eV (13%)"}, "reaction_energy_with_the_by_product_in_the_gas_eV": {"r²SCAN+rVV10": 0.1, "rev-vdW-DF2": 0.2, "optB88-vdW": 0.06, "HSE06-D3(BJ)": 0.03, "ωB97M-V": 0.02, "spread": "0.18 eV (180%)"}, "desorption_barrier_of_the_by_product_eV": {"r²SCAN+rVV10": 0.4, "rev-vdW-DF2": 0.35, "optB88-vdW": 0.5, "HSE06-D3(BJ)": 0.37, "ωB97M-V": 0.42, "spread": "0.15 eV (38%)"}, "vibrations": "calculated", "log10_prefactor_per_second_at_400_C": 8.8}, "log10_rate_of_the_fastest_reaction_per_site_per_second": {"r²SCAN+rVV10": [-23.0, -18.7, -15.9], "rev-vdW-DF2": [-23.6, -19.2, -16.3], "optB88-vdW": [-21.5, -17.6, -15.0], "HSE06-D3(BJ)": [-24.0, -19.4, -16.5], "ωB97M-V": [-22.7, -18.5, -15.8], "spread": [2.5, 1.8, 1.5]}}}, "inhibitor_layers": {"Mo(110)": {"form": "a layer of SiC₆H₁₇N₂ from SiMe₂(NMe₂)₂, held by C–Mo and N–Mo bonds (SiMe₂(NMe₂)₂ → SiC₆H₁₇N₂* + ½ H₂)", "doubts": ["Some of these results are doubtful; see the notes after them."], "molecules_in_the_cell": 3, "molecules_per_nm2": 2.0, "height_Å": 5.6, "bonds_to_the_face": {"C–Mo": {"for_each_molecule": 2.3, "mean_Å": 2.39}, "N–Mo": {"for_each_molecule": 1.7, "mean_Å": 2.5}}, "share_of_the_face_hidden_from_above": 0.94, "widest_opening_from_above_Å": 1.3, "widest_opening_with_one_missing_Å": 5.2, "energy_of_adding_the_first_eV": {"r²SCAN+rVV10": -2.08, "rev-vdW-DF2": -1.85, "optB88-vdW": -1.8, "spread": "0.28 eV (13%)"}, "loss_by_heat": {"equation": "C₆H₁₇N₂Si* → CH₂* + C₅H₁₅N₂Si*", "doubts": ["Only the scission of one of each molecule's Si–C bonds was searched. Its other bonds may part far sooner.", "Some of these results are doubtful; see the notes after them."], "top_eV": {"r²SCAN+rVV10": 0.24, "rev-vdW-DF2": 0.2, "optB88-vdW": 0.29, "spread": "0.09 eV (37%)"}, "reaction_energy_eV": {"r²SCAN+rVV10": -0.36, "rev-vdW-DF2": -0.3, "optB88-vdW": -0.18, "spread": "0.18 eV (50%)"}, "vibrations": "calculated and estimated", "log10_rate_of_crossing_its_top_per_molecule_per_second": {"r²SCAN+rVV10": [10.7, 11.2, 11.5], "rev-vdW-DF2": [11.1, 11.5, 11.7], "optB88-vdW": [10.3, 10.9, 11.2], "spread": [0.8, 0.6, 0.5]}, "notes_on_the_results": {"doubts": ["By r²SCAN+rVV10 at 400 °C its product mostly falls back, so its rate of crossing is an upper limit on its decomposing by this path.", "In C₆H₁₇N₂Si* → CH₂* + C₅H₁₅N₂Si* nothing was followed to the gas. Its products lie where the path ended, which may be far above their lowest places. So the molecule may decompose nearly as fast as it crosses that top."]}}, "notes_on_the_results": {"doubts": ["The program warned of the cell with 4 molecules (density in vacuum)."]}}, "AlN": {"no_layer": "No layer was built, since by r²SCAN+rVV10 the whole molecule leaves within a second even at 100 °C, and no reaction that was found would leave a lasting product within an hour at 1 kPa and up to 400 °C."}}, "precursor_on_a_full_layer": {"Mo(110)": {"note": "These take the layer as given, though r²SCAN+rVV10 doesn't show it to stay at 250 or 400 or 550 °C.", "cell": "1.54 nm², with 166 atoms in the slab and its layer, 2×2 k-points and a cutoff of 510 eV", "doubts": ["Some of these results are doubtful; see the notes after them."], "not_searched": ["No further reaction was searched, since in the learned potential the precursor reacts freely with the face itself."], "whole_molecule": {"held_by": "the charge that it has traded with the surface, with no bond or hydrogen bond, going by distances", "shortest_distances_Å": {"its Mo to an inhibitor's H": 2.69}, "height_of_its_Mo_above_the_undisturbed_layer's_highest_heavy_atom_Å": 1.2, "bader_charge_of_the_bound_molecule_e": -1.0, "binding_energy_eV": {"r²SCAN+rVV10": -2.78, "rev-vdW-DF2": -2.24, "optB88-vdW": -2.51, "spread": "0.54 eV (19%)"}, "vibrations": "estimated", "desorption": {"log10_prefactor_per_second_at_400_C": 16.8, "log10_rate_constant_per_second": {"r²SCAN+rVV10": [-8.6, -2.9, 0.7], "rev-vdW-DF2": [-3.3, 1.2, 4.0], "optB88-vdW": [-6.0, -0.8, 2.4], "spread": [5.3, 4.1, 3.3]}}}, "fastest_reaction_by_r²SCAN+rVV10_at_400_C": {"doubts": ["Its top is a structure with a sum of its reacting bonds' lengths held where, in DFT's own scan along that, the force on its spring changed sign.", "Some of these results are doubtful; see the notes after them."], "sort": "scission of its Mo–Cl bond", "lengths_at_its_top_Å": {"Mo–Cl, parting": 3.26}, "barrier_eV": "Its top lies below the bound state that is given.", "top_eV": {"r²SCAN+rVV10": -5.55, "rev-vdW-DF2": -4.98, "optB88-vdW": -5.07, "spread": "0.57 eV (10%)"}, "reaction_energy_eV": {"r²SCAN+rVV10": -6.41, "rev-vdW-DF2": -5.94, "optB88-vdW": -6.0, "spread": "0.47 eV (7%)"}, "vibrations": "from the clean face and estimated", "notes_on_the_results": {"doubts": ["A constrained structure stands in for its transition state, so its rate is rough.", "The search moved inhibitors by up to 2.6 Å across the face, and the energies include that. No barrier to those moves was calculated, so the layer may block more than this shows.", "Other bonds changed too, or an inhibitor was pushed up, and the energies include that."]}}, "log10_rate_of_the_fastest_reaction_per_site_per_second": {"r²SCAN+rVV10": [4.1, 4.1, 4.0], "rev-vdW-DF2": [4.1, 4.1, 4.0], "optB88-vdW": [4.1, 4.1, 4.0], "spread": [0.0, 0.0, 0.0]}, "other_reactions": [{"equation": "MoCl₅ → its products* (Mo–Cl parted)", "doubts": ["Some of these results are doubtful; see the notes after them."], "r²SCAN+rVV10": {"reaction_energy_eV": -5.72}, "notes_on_the_results": {"doubts": ["No barrier was found.", "That nothing hinders its way from the gas is the learned potential's finding alone.", "The search moved inhibitors by up to 2.5 Å across the face, and the energies include that. No barrier to those moves was calculated, so the layer may block more than this shows."]}}], "notes_on_the_results": {"doubts": ["The bound precursor is partly or wholly an ion, with no bond to the face or the layer. Such ions repel, so this binding holds only for about one to a cell, and doesn't show that they would fill the sites. No hybrid checked that transfer of charge, which semilocal functionals tend to overstate."]}}}, "precursor_on_a_layer_with_one_molecule_missing": {"Mo(110)": {"note": "These take the layer as given, though r²SCAN+rVV10 doesn't show it to stay at 250 or 400 or 550 °C.", "cell": "1.54 nm², with 140 atoms in the slab and its layer, 2×2 k-points and a cutoff of 510 eV", "doubts": ["Some of these results are doubtful; see the notes after them."], "not_searched": ["No further reaction was searched, since in the learned potential the precursor reacts freely with the face itself."], "whole_molecule": {"held_by": "bonding of its Mo to the face's Mo and bonding of its Cl to the face's Mo", "shortest_distances_Å": {"its Mo to the face's Mo": 2.57}, "height_of_its_Mo_above_the_undisturbed_layer's_highest_heavy_atom_Å": -2.6, "bader_charge_of_the_bound_molecule_e": -2.18, "binding_energy_eV": {"r²SCAN+rVV10": -6.86, "rev-vdW-DF2": -6.37, "optB88-vdW": -6.38, "spread": "0.49 eV (7%)"}, "vibrations": "estimated", "desorption": {"log10_prefactor_per_second_at_400_C": 18.1, "log10_rate_constant_per_second": {"r²SCAN+rVV10": [-46.7, -32.2, -23.1], "rev-vdW-DF2": [-42.0, -28.6, -20.1], "optB88-vdW": [-42.1, -28.6, -20.1], "spread": [4.7, 3.0]}}}, "fastest_reaction_by_r²SCAN+rVV10_at_400_C": {"equation": "MoCl₅ → MoCl₄* + Cl*", "doubts": ["Some of these results are doubtful; see the notes after them."], "sort": "scission of its Mo–Cl bond", "reaction_energy_eV": {"r²SCAN+rVV10": -7.25, "rev-vdW-DF2": -6.67, "optB88-vdW": -6.66, "spread": "0.59 eV (8%)"}, "vibrations": "from the clean face and estimated", "notes_on_the_results": {"doubts": ["No barrier was found on the path to its product, so its rate is an upper limit.", "That nothing hinders its way from the gas is the learned potential's finding alone.", "Other bonds changed too, or an inhibitor was pushed up, and the energies include that."]}}, "log10_rate_of_the_fastest_reaction_per_site_per_second": {"r²SCAN+rVV10": [4.1, 4.1, 4.0], "rev-vdW-DF2": [4.1, 4.1, 4.0], "optB88-vdW": [4.1, 4.1, 4.0], "spread": [0.0, 0.0, 0.0]}, "other_reactions": [{"equation": "MoCl₅ → its products* (Mo–Cl parted)", "doubts": ["Some of these results are doubtful; see the notes after them."], "r²SCAN+rVV10": {"reaction_energy_eV": -7.25}, "notes_on_the_results": {"doubts": ["No barrier was found.", "That nothing hinders its way from the gas is the learned potential's finding alone."]}}], "notes_on_the_results": {"doubts": ["The search moved inhibitors by up to 2.3 Å across the face, and the energies include that. No barrier to those moves was calculated, so the layer may block more than this shows."]}}}, "comparison": {"about": "These are calculated steps on ideal slabs, and no forecast of whether or where a film grows, even where the methods agree. A rule that we built on such steps called 22 of 50 published cases of selective deposition rightly (44%), where always saying “no selectivity” gets 25. What follows comes from the same states as the rates above. The precursor's uptake is how often an empty site gains it for at least a second. Where the bound molecule stays that long, every collision is assumed to count, less any that a calculated saddle before that state turns back. Otherwise it's the collisions times the chance of its likeliest reaction that leaves its central atom there. It has a range where a product can fall back or carry that atom off, or where the whole molecule, if it ignored its neighbours, would fill most sites but leaves within a second, as the further step that uses that state up takes a second or no time. Where r²SCAN+rVV10 has a by-product leave within that second, its calculated exit is the further step, and gives no range. By our own criterion the inhibitor stays where a lone molecule takes the layer's form within 100 s at 100 Pa, and then can't return to the gas within a second. A form that loses an H to a metal, or an acidic one to a bare metallic nitride's N or a metal's adsorbed O (whose hop to the metal is assumed), stays instead unless it's over 0.2 eV uphill in free energy, with that H adsorbed or gone as H₂ at 0.1 Pa, and always where we lack the H's energy. The layer is then taken to be complete, unless heat removes one of its molecules, or takes one over the top of a scission on a metal (other than a β hydrogen's), within a second, which may only thin it, and the precursor then has no rate. Nor has it where a form that wouldn't last crosses such a top, or loses one of two fragments other than H, sooner than it returns to the gas. Otherwise, where no form stays the surface is taken to be clean, though a few molecules may still break there, and where only another form does, whose layer wasn't calculated, the precursor has no rate. A layer is full by our own cut-off on what a further molecule gains, and a missing molecule's site is as it was before the inhibitor came. Further bonds, cross-links and reactions of a molecule's leftover ligands are left out, and only a few sorts of loss were searched. A form that has given off a by-product is assumed not to return, though on a hydroxylated oxide it might, by taking a neighbouring OH's proton.", "the_inhibitor's_fate": {"Mo(110)": {"note": "These leave out a possible way of decomposing, which wasn't searched.", "r²SCAN+rVV10": ["thins or decomposes", "thins or decomposes", "thins or decomposes"], "rev-vdW-DF2": ["thins or decomposes", "thins or decomposes", "thins or decomposes"], "optB88-vdW": ["thins or decomposes", "thins or decomposes", "thins or decomposes"]}, "AlN": {"r²SCAN+rVV10": ["reacts too slowly to stay", "reacts too slowly to stay", "reacts too slowly to stay"], "rev-vdW-DF2": ["reacts too slowly to stay", "reacts too slowly to stay", "reacts too slowly to stay"], "optB88-vdW": ["reacts too slowly to stay", "reacts too slowly to stay", "reacts too slowly to stay"], "HSE06-D3(BJ)": ["reacts too slowly to stay", "reacts too slowly to stay", "reacts too slowly to stay"], "ωB97M-V": ["reacts too slowly to stay", "reacts too slowly to stay", "reacts too slowly to stay"]}}, "log10_of_the_precursor's_uptake_on_Mo(110)_over_that_on_AlN": {"without the inhibitor": {"r²SCAN+rVV10": [3.8], "rev-vdW-DF2": [4.6, 4.7, 4.7], "optB88-vdW": [2.9, 3.4]}}, "at_400_C": {"the inhibitor": "By r²SCAN+rVV10, on Mo(110) the inhibitor thins or decomposes, and on AlN it reacts too slowly to stay. On Mo(110) heat breaks up a better-held molecule of the layer in very roughly 10^-11 s (C₆H₁₇N₂Si* → CH₂* + C₅H₁₅N₂Si*, -0.4 eV), though its fragments may rejoin. What that leaves can differ from the calculated gap.", "without the inhibitor": "By r²SCAN+rVV10, on Mo(110) the precursor binds by 6.8 eV and stays, and is assumed to be taken up at every collision, which is an upper limit, as any barrier on its way in is left out. On AlN the precursor is taken up by reacting (N–H* + MoCl₅ → N–MoCl₄* + HCl), at about 10^1 s⁻¹. On AlN that reaction may have an easier way than the one that is given, so the rate may be too low. Its calculated uptake is at least tenfold faster on Mo(110) by all 3 methods. It's over 1 s⁻¹ on both by r²SCAN+rVV10 and optB88-vdW."}}, "run_times": {"about": "Measured hours of all the calculations that this pair draws on, most of which other records share. A card is a GPU.", "programs": ["dft", "dft", "PET-MAD-S 1.6.0", "simple-dftd3 1.7"], "r²SCAN+rVV10": {"core_hours": 1273.1, "card_hours": 1.32}, "rev-vdW-DF2": {"core_hours": 92.75}, "optB88-vdW": {"core_hours": 98.46}, "HSE06-D3(BJ)": {"core_hours": 2.96, "card_hours": 0.1}, "ωB97M-V": {"core_hours": 3.07, "card_hours": 0.05}, "searches, and other runs": {"core_hours": 338.74, "card_hours": 0.17}}}